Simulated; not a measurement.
{"formula": "CuNi3S8", "space_group": "R-3", "property": "magnetic moments under pressure", "method": {"name": "r²SCAN, from cells of slightly less and more volume with the shape and atoms relaxed, at 0 K", "program": "dft", "known_error": "In our tests of r²SCAN on three strongly magnetic metals, the net moment's fall with pressure was within 12% of the measured one in two of them, but three times too small in YFe₂, and in 29 crystals whose d ln m/d ln V was 1 or more, another meta-GGA found no magnetic order in half, and typically differed by a factor of two in the rest."}, "notes": ["The remaining notes are on the crystal's structure and ground state.", "Without a U, r²SCAN can turn an insulating sulfide or selenide with moments into a metal, as r²SCAN did GaV₄S₈ in our tests, though most such metals had no gap in HSE06 either.", "r²SCAN can give a metal moments that are too large, or that the real one lacks, and can choose the wrong order."], "caution": "The crystal's structure or ground state is in some doubt; see the notes after the results.", "structure": {"cell": {"a": 8.074, "c": 9.856}, "sites": [["Cu", "3a", 0, 0, 0], ["Ni", "9e", 0.5, 0, 0], ["S", "6c", 0, 0, 0.3946], ["S", "18f", 0.027, 0.2665, 0.8664]], "relaxed_in": "r²SCAN", "starting_structure": "a calculated one from the Materials Project"}, "values": {"log_moment_slope_with_log_volume": 0.59, "hydrostatic_bulk_modulus_GPa": 92.1}, "ground_state": {"method": "r²SCAN", "program": "dft", "energy_above_hull_meV_per_atom": 5, "magnetic_order": "ferrimagnetic", "kind_of_order_is_decided_in_this_method": false}, "notes_on_the_results": {"notes": ["With 2% less and more volume (steps of 0.02 in ln V), and the shape and atoms relaxed, in the same magnetic order, the pressure changes by +1.93 and −1.76 GPa, which is a bulk modulus of 92.1 GPa. Each 1% of volume changes a by 0.34% and c by 0.33%.", "The integral of the spin density's size, which is 0.40 μB per atom, changes by −1.21% when squeezed and by +1.14% when stretched, so d ln m/d ln V is 0.59. The net moment changes by −0.003 and +0.003 μB per formula unit.", "The remaining notes are on the crystal's structure and ground state.", "The magnetic order is undecided, since most of the net moment is that of Ni spins, alone or in chains or layers, on which the other spins' couplings largely cancel, and no order was obtained that differs only in that these alternate.", "A non-collinear magnetic order, of which none was calculated, is likely to be lower.", "In its magnetic order, a distortion strains the crystal by up to 0.3%, which is averaged out in the structure that is given."]}, "run_times": {"this_property": ["r²SCAN relaxation in a fixed cell, 9 runs (12 atoms, 432 k-points, spin-polarised): from 43 s (3 steps) to 3.0 min (4 steps) on 16 vCPUs, summing to 14 min."]}}